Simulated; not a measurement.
{"formula": "FeTi2S4", "space_group": "C2/m", "property": "band gap", "method": {"name": "HSE06, without phonons or spin–orbit coupling", "program": "dft", "known_error": "In our tests on 44 magnetic insulators of 3d metals, HSE06 missed the measured gap, mostly an edge of absorption, by 0.7 eV on average, and was usually too wide."}, "notes": ["The least direct gap is taken within one spin.", "HSE06's band edges were sought on its k-mesh, at points where the ground state's bands lie at or near their edges, and where its own levels pointed to a narrower gap. So a place that symmetry doesn't fix is usually taken from those bands, and is only rough.", "HSE06 can open a false gap in a magnetic chalcogenide, pnictide or intermetallic compound of V, Cr, Fe, Co or Ni that is really a metal, or make a real gap far too wide: in one of our tests three times the measured one.", "Coordinates of k are in the reciprocal axes of the conventional cell.", "The remaining notes are on the crystal's structure and ground state.", "Without a U, r²SCAN can turn an insulating sulfide or selenide with moments into a metal, as r²SCAN did GaV₄S₈ in our tests, though most such metals had no gap in HSE06 either.", "r²SCAN can give a metal moments that are too large, or that the real one lacks, and can choose the wrong order.", "r²SCAN puts the magnetic metals Cr, Fe and Co too low in energy beside many of their compounds, so this crystal's energy above the hull may be too high."], "values": {"band_gap_eV": 0.38, "gap_type": "between opposite spins", "valence_top_at": "near k = (1, 0.13, 0)", "conduction_bottom_at": "Γ", "least_direct_gap_eV": 0.79, "least_direct_gap_at": "near k = (1, 0.13, 0)"}, "structure": {"cell": {"a": 12.98, "b": 3.441, "c": 5.982, "beta": 117.47}, "sites": [["Fe", "2a", 0, 0, 0], ["Ti", "4i", 0.2553, 0, 0.2391], ["S", "4i", 0.1208, 0, 0.7926], ["S", "4i", 0.3706, 0, 0.7071]], "relaxed_in": "r²SCAN", "starting_structure": "a calculated one from the Materials Project"}, "ground_state": {"method": "r²SCAN", "program": "dft", "energy_above_hull_meV_per_atom": 2, "band_gap_eV": 0.0, "magnetic_order": "ferrimagnetic"}, "notes_on_the_results": {"notes": ["The valence top is in the minority spin, and the conduction bottom in the other."]}, "run_times": {"this_property": ["HSE06 single point with band energies, 5 runs (7 atoms, 135 k-points, spin-polarised): from 2.1 min (bands at 8 k-points) to 4.6 min (bands at 7 k-points) on 16 vCPUs (AMD EPYC), summing to 16 min.", "PBEsol+U single point, 3 runs (7 atoms, 36 k-points, spin-polarised): 4 to 12 s each on 4 vCPUs (AMD EPYC), summing to 20 s.", "PBEsol+U search for the lowest filling of the orbitals (7 atoms, 36 k-points, spin-polarised, light settings): 27 s on 4 vCPUs (AMD EPYC).", "Together these used 4.4 vCPU-hours."]}}